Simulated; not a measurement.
{"formula": "Cu2CdSnS4", "space_group": "Pmn2_1", "property": "point defect", "of": {"defect": "Cu on Cd's site"}, "method": {"name": "DD-RSH-CAM supercell at one k-point, with the atoms held where r²SCAN left them after a search in PBEsol, and corrected for its size", "program": "VASP 6.6.1, with our DFT code for the band gap and the permittivities, and pydefect 0.10.1 for the correction"}, "notes": ["Charges from +1 to −3 were calculated, in a supercell of 64 atoms whose images lie 12.2 Å apart. There, at one mean-value k-point, away from Γ, VASP relaxed 14 defect structures with PBEsol, and then, with r²SCAN, the best at each charge that the defect held. A relaxation stops, often at its first step in the second functional, once it is predicted to gain under 4 meV more in the first or 8 meV in the second, and that gain is counted. One that runs out of steps may have up to 50 meV left. The size correction (after Kumagai and Oba) uses a static permittivity of 10.8 to 11.8 by axis, from our DFT code's perturbation theory with r²SCAN. That functional gives this crystal a direct gap of only 0.33 eV, so the permittivity is a rough one, from a coarse k-mesh that avoids the points of high symmetry.", "Where Cu has a partly filled d or f shell, its levels are less sure, since its structures and spins come from semilocal functionals, and a hybrid too can misplace such a shell.", "Only the nearest neighbours are listed, so longer bonds may be left out.", "The remaining notes are on the crystal's structure and ground state.", "r²SCAN puts Cu's and Ag's filled d levels too high, so such a compound's gap is typically 0.6 to 1.1 eV too narrow, and can close."], "caution": "Some of these results are doubtful; see the notes after them.", "structure": {"cell": {"a": 7.853, "b": 6.719, "c": 6.43}, "sites": [["Cu", "4b", 0.2504, 0.1677, 0], ["Cd", "2a", 0, 0.3335, 0.5015], ["Sn", "2a", 0, 0.6737, 0.9994], ["S", "2a", 0, 0.3235, 0.8981], ["S", "2a", 0, 0.6951, 0.3787], ["S", "4b", 0.257, 0.1477, 0.3573]], "relaxed_in": "r²SCAN", "starting_structure": "a guess, made by putting other elements into a known structure and scaling its cell"}, "values": {"host_band_gap_eV": 1.56, "stable_charges": [0, -1], "transition_levels": [{"charges": "0/-1", "above_valence_band_eV": 0.92, "below_conduction_band_eV": 0.65}]}, "ground_state": {"method": "r²SCAN", "program": "our DFT code", "energy_above_hull_meV_per_atom": 9, "magnetic_order": "none"}, "notes_on_the_results": {"notes": ["Those differ slightly, which adds to the error of any difference between the runs, and can by itself fail a check.", "VASP then ran DD-RSH-CAM on three of the defect's structures and on the perfect cell, with the atoms held. Those are the states that were stable in r²SCAN or might become so, with any other spin that lay lowest in PBEsol but that neither of the two could hold, and the hybrid hasn't tested any other charge. The valence-band top is the perfect cell's highest level, moved by r²SCAN's step from its k-point to the true top, and the gap of 1.6 eV is DD-RSH-CAM's by our DFT code. These values leave out spin–orbit coupling, which narrows the ground state's gap by 0.02 eV. DD-RSH-CAM's share of exact exchange falls from 100% at short range to 11% at long range, which is the inverse of the crystal's electronic permittivity, and is half way between at 0.4 Å. In our tests DD-RSH-CAM gives Cu₂O its measured gap, but makes those of CuCl, CuBr and CuI 0.5 to 0.8 eV too wide.", "As the Fermi level rises through the gap, the defect's charge goes from 0 to −1. (0/−1) lies 0.92 eV above the valence-band top and 0.65 eV below the conduction-band bottom. No positive state was found to be stable in the gap.", "Counting from the valence-band top, the study from r²SCAN's energies, in HSE06's gap of 1.1 eV, has (0/−1) at 0.11 eV. That puts (0/−1) 1.02 eV below HSE06's conduction-band bottom.", "At a charge of −1, it has 4 S at 2.33 Å, where Cd had 4 S at 2.55 Å. At a charge of 0, with one unpaired electron and 88% of the atoms' spin on one Cu, it has 4 S at 2.33 Å, where Cd had 4 S at 2.55 Å.", "Another form of this crystal is 3 meV per atom lower, so this one may be unstable to a distortion that this supercell can't hold."], "on_the_method": {"known_error": "This sort of defect wasn't checked systematically, but donors' levels deeper than 0.1 eV were 0.4 eV from measured ones on average, and anion vacancies' 0.2 eV."}}, "run_times": {"this_property": ["Our DFT code, r²SCAN DFPT permittivity and Born charges with their ground state (16 atoms, 120 k-points, further k-points of its own for the field's response): 2.6 min on 16 vCPUs (AMD EPYC).", "Our DFT code, RPA@r²SCAN dielectric matrix at one q-point with its ground state (16 atoms, 2 k-points, 1,415 empty bands, 150 eV screening cutoff): 74 s on 16 vCPUs (Intel Xeon).", "Our DFT code, DD-RSH-CAM single point (16 atoms, 54 k-points): 6.6 min on 16 vCPUs (Intel Xeon).", "Our DFT code, DD-RSH-CAM's screened stand-in single point with band energies (16 atoms, 54 k-points, bands at 1 k-point): 8.1 min on 16 vCPUs (Intel Xeon).", "Our DFT code, r²SCAN single point (16 atoms, 36 k-points): 21 s on 4 vCPUs (Intel Xeon).", "Our DFT code, HSE06 single point with band energies (16 atoms, 54 k-points, bands at 1 k-point): 5.2 min on 16 vCPUs (Intel Xeon).", "Our DFT code, r²SCAN single point with band energies (16 atoms, 64 k-points, bands at 4 k-points): 25 s on 4 vCPUs (Intel Xeon).", "Our DFT code, r²SCAN DFPT permittivity and Born charges with their ground state (16 atoms, 36 k-points): 6.5 min on 16 vCPUs (Intel Xeon).", "Our DFT code, r²SCAN DFPT Γ-point phonons with their ground state (16 atoms, 36 k-points): 57 min on 16 vCPUs (Intel Xeon).", "pydefect, finite-size charge corrections, 16 runs: 2 to 3 s each on 4 vCPUs, summing to 33 s.", "Its runs, timed or not, include those on the perfect crystal, and the semilocal search for the defect's structures."]}}